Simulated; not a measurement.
{"formula": "RbLaCdS3", "space_group": "Cmcm", "property": "orbital make-up of the electronic states", "method": {"name": "r²SCAN+rVV10, with Löwdin's projections of the states", "program": "our DFT code", "known_error": "In our tests on 61 crystals, our DFT code and VASP agreed within 0.05 eV on a centre and 1 point on a share nine times in ten, but another choice of orbitals often changes a share by 10 to 60% of itself, and typically moves a centre by 0.1 eV, or by 0.3 for an early metal's d and 0.7 for a metal's p."}, "notes": ["Our DFT code projects the states on free atoms' orbitals, made orthogonal by Löwdin's method, and our own script averages over energy, so counts and shares are approximate.", "A shell's centre is the mean energy of the middle 80% of its filled states, over all its element's atoms, and its marks are the means around their 10% and 90% points. Its count includes its share of the bonds, so a formally empty shell has one too.", "In our tests against measurement (in arXiv:1505.05245 and arXiv:2007.11150), r²SCAN put the d states of Zn and Cd 1.6 to 3.2 eV too high.", "Energies are from the valence-band top, and states are counted down to −12 eV, or −17 for Rb 4p, La 5d, Cd 4d and S 3p. A shell may have gaps between its marks, so its centre is a mean and needn't be a level. Weight in a distant band can pull a mark far out, and the centre too.", "The shares of the highest filled and the lowest empty state are means over any states that are degenerate with them. Those within 0.3 eV can differ, since a flatter band nearby can outweigh that state.", "The d shell of La is wide enough to take in part of the neighbours' states, so its weight in the filled states can be too high.", "The f shell of La is empty in the free atom, so its count is mixed in from other states, and its weight in the filled states depends much on the projection.", "These states are calculated without spin–orbit coupling, which would split Rb 4p.", "The remaining notes are on the crystal's structure and ground state.", "The gap in r²SCAN+rVV10 is typically 20 to 30% too narrow, by our tests."], "caution": "Some of these results are doubtful; see the notes after them.", "structure": {"cell": {"a": 4.291, "b": 14.435, "c": 11.191}, "sites": [["Rb", "4c", 0, 0.2577, 0.25], ["La", "4a", 0, 0, 0], ["Cd", "4c", 0, 0.5389, 0.25], ["S", "4c", 0, 0.9366, 0.25], ["S", "8f", 0, 0.3731, 0.5592]], "relaxed_in": "r²SCAN+rVV10", "starting_structure": "a calculated one from the Alexandria database"}, "values": {"filled_shells": {"Rb 4p": {"electrons_per_atom": 6.0, "centre_eV": -9.88, "lower_mark_eV": -10.0, "upper_mark_eV": -9.8}, "La 5d": {"electrons_per_atom": 1.8, "centre_eV": null, "lower_mark_eV": null, "upper_mark_eV": -0.8}, "La 4f": {"electrons_per_atom": 0.2, "centre_eV": -0.69, "lower_mark_eV": -4.0, "upper_mark_eV": -0.1}, "Cd 4d": {"electrons_per_atom": 10.0, "centre_eV": -7.59, "lower_mark_eV": -8.0, "upper_mark_eV": -7.4}, "S 3p": {"electrons_per_atom": 5.0, "centre_eV": -1.25, "lower_mark_eV": -3.1, "upper_mark_eV": -0.3}}, "shares_within_0.3_eV_of_the_valence_band_top_percent": {"S 3p": 91, "La 4f": 4, "Cd 4d": 1, "La 5d": 1, "the rest": 3}, "shares_within_0.3_eV_of_the_conduction_band_bottom_percent": {"S 3p": 16, "La 5d": 11, "La 4f": 1, "the rest": 73}, "shares_of_the_highest_filled_state_percent": {"S 3p": 90, "La 4f": 5, "Cd 4d": 2, "the rest": 3}, "shares_of_the_lowest_empty_state_percent": {"S 3p": 12, "La 5d": 7, "the rest": 80}}, "ground_state": {"method": "r²SCAN+rVV10", "program": "our DFT code", "energy_above_hull_meV_per_atom": 32, "magnetic_order": "none"}, "notes_on_the_results": {"notes": ["Part of La 5d lies far down, among the s bands, which pull its lower mark down to −11.1 eV, and can pull its centre too, which comes out at −2.84 eV, so neither is given as a value.", "The highest energy at which Rb 4p holds most of the states is −9.71 eV, and the next band begins 1.85 eV above that.", "The rest of the states lies in shells that aren't named, such as most elements' outer s, or in no orbital, as between the atoms. At the conduction-band bottom it is so large that the named shells are a poor description. Most metals' empty p shells aren't projected on, so their neighbours' counts and shares take in part of that weight."]}, "run_times": {"this_property": ["Our DFT code, r²SCAN+rVV10 single point with density of states (12 atoms, 108 k-points, 980-point k-mesh for the density of states): 31 s on 16 vCPUs (Intel Xeon)."]}}